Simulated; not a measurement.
{"step": "CH3C(C)CHC(C)CH2* → CH3C(C)CHC(C)CH* + H*", "face": "Ru(0001)", "about": "Part of a network of reactions for the thermal atomic layer deposition of Ru on itself. The slab was cut from the crystal at rev-vdW-DF2's lattice (a = 2.711, c = 4.276 Å), and is 6.4 Å thick, with its lowest 50% of atoms held. In rev-vdW-DF2's tests of this slab with Cl, CO and an adatom, a finer k-mesh than the energies' moved an energy of adsorption by up to 0.01 eV (0.5%), a wider cell (where the site was the same) by 0.01 eV (0.6%), and more held layers by 0.07 eV (3.3%), where the percentages are of those energies' mean size.", "method": "Plane-wave PAW DFT in our DFT code. rev-vdW-DF2 made the structures and vibrations, from starts that learned potentials proposed, and r²SCAN+rVV10, optB88-vdW and RPBE are single points on those structures. optB88-vdW is close kin to rev-vdW-DF2, so their agreement shows little, and RPBE has no dispersion, so it binds large fragments too weakly. A star marks what is adsorbed. Each fragment is alone in its cell on a clean face, where a film that grows is crowded and rough. Energies are electronic, with no zero-point energy unless they say so. The slab is Ru64, with its lowest 32 atoms held, in a cell of 1.02 nm² by 25 Å, with a dipole correction. Its k-mesh is 2×2 shifted for structures and 3×3 shifted for energies, which are extrapolated from a Gaussian smearing of 0.2 eV. Each energy had a search for lower electronic states. rev-vdW-DF2's also tested for a magnet, and the other methods have spin only where it found one. Wavenumbers are with the slab held still, so by the reduced mass the stretch of a bond to one of its atoms is too low, by up to about half where that atom is much the lighter. Reactants and products are each at their lowest found, and apart, from runs that aren't among those timed here. Atoms count as bonded within 1.22 times the sum of their covalent radii plus 0.1 Å, and hollows of different stacking aren't told apart.", "search": "The learned potential PET-MAD began 18 scans and 40 guesses with the bonds half made, and refined the lowest, which it also tried at 24 other places. Another learned potential climbed from 32 copies of the lowest tops. DFT tried 2 of the lowest paths, and a lower one may exist. Moves between sites and conformers are taken to be faster than the step. One calculator jumped between all these structures, which is the likely cause of any warning on its trajectory's energy.", "known_errors": ["Against 15 barriers of small molecules on Ru, Rh, Ir and NiAl, derived from measurements (three are those of functionals that match molecular beams, one of them RPBE), the mean absolute error was 0.41 eV (46% of the mean size) in rev-vdW-DF2, 0.50 (55%) in r²SCAN+rVV10, 0.35 (39%) in optB88-vdW and 0.16 (18%) in RPBE. On average rev-vdW-DF2 put the 7 from the gas 0.56 eV (77%) too low, the 5 splittings on the surface 0.29 eV (31%) too low and the 3 recombinations 0.28 eV (22%) too high. In rev-vdW-DF2, 29 differences between them of over 0.2 eV (0.87 on average) were 58% off, and 86% had the right sign. So rev-vdW-DF2 missed our pass mark (0.2 eV and 25%, with differences under 50% off and 85% right in sign). RPBE met it. Trends between faces are barely tested. No measured case had a halogen, a precursor or a large ligand, or was on Mo or a silicide.", "A random 162 steps were searched again on PET-MAD alone, about three times as hard and from another seed. In rev-vdW-DF2 its top was over 0.1 eV lower (about 14% of a typical barrier) in 24, and that much higher in 11. Only 10 of the lower ones were converged saddles that lead to the products, and those were at most 0.5 eV lower.", "As a test of the program alone, VASP made r²SCAN+rVV10 single points on the same structures for 1099 steps of smaller fragments without spin. Its barriers differed from our DFT code's by a mean 0.004 eV (0.6% of their mean size), and by at most 0.03."], "outcome": "The top is a saddle that was converged on DFT's forces, with a negative curvature along its mode. DFT relaxations from its two sides gave the structures before and after it. Those could stop at 0.05 eV/Å, so either may be a shelf and no true minimum.", "top_above_the_reactants_eV": {"rev-vdW-DF2": 0.75, "r²SCAN+rVV10": 0.77, "optB88-vdW": 0.82, "RPBE": 0.83, "range": "0.08 eV, 10% of their mean size (0.07 eV without RPBE)"}, "reaction_energy_eV": {"rev-vdW-DF2": 0.22, "r²SCAN+rVV10": 0.21, "optB88-vdW": 0.3, "RPBE": 0.3, "range": "0.09 eV, 35% of their mean size (0.09 eV without RPBE)", "signs": "agree"}, "rates": {"about": "By transition-state theory, at kT/h over the highest in free energy of the top and the two sides, with no tunnelling, diffusion or count of equivalent paths. Where two fragments meet, a constant is per site, and is to be multiplied by both coverages. The adsorbate's atoms vibrate harmonically on a rigid slab, with imaginary modes and those under 50 cm⁻¹ raised to that, which understates the entropy of what is loosely bound.", "°C": [200, 300, 400], "forward": {"rev-vdW-DF2_zero_point_change_to_the_top_eV": -0.18, "rev-vdW-DF2_prefactor_over_the_top_at_300_°C_per_s": "7.8e+12", "log10_rate_constant_per_s": {"rev-vdW-DF2": [6.8, 7.9, 8.7], "r²SCAN+rVV10": [6.5, 7.7, 8.5], "optB88-vdW": [6.0, 7.3, 8.2], "RPBE": [5.9, 7.2, 8.1], "range": [0.9, 0.7, 0.6], "range_without_RPBE": [0.8, 0.6, 0.5]}}, "backward": {"rev-vdW-DF2_zero_point_change_to_the_top_eV": -0.01, "rev-vdW-DF2_prefactor_over_the_top_at_300_°C_per_s": "1.3e+13", "log10_rate_constant_per_s": {"rev-vdW-DF2": [7.6, 8.6, 9.3], "r²SCAN+rVV10": [7.2, 8.2, 9.0], "optB88-vdW": [7.7, 8.7, 9.4], "RPBE": [7.6, 8.6, 9.4], "range": [0.5, 0.5, 0.4], "range_without_RPBE": [0.5, 0.5, 0.4]}}}, "in_rev-vdW-DF2": {"apart": {"CH3C(C)CHC(C)CH2*": "C to 3 Ru (×2); C to 1 Ru (×3)", "CH3C(C)CHC(C)CH*": "C to 3 Ru (×2); C to 1 Ru (×2); C to 2 Ru", "H*": "H to 3 Ru"}, "along_the_path": {"before": {"eV_against_the_top_on_the_structures_mesh": -0.74, "parting_C3–H5_Å": 1.1, "bonded": "C to 3 Ru (×2); C to 1 Ru (×3)"}, "top": {"eV_against_the_top_on_the_structures_mesh": 0.0, "parting_C3–H5_Å": 1.68, "bonded": "C to 3 Ru (×2); C to 1 Ru (×2); C to 2 Ru; H to 1 Ru"}, "after": {"eV_against_the_top_on_the_structures_mesh": -0.5, "parting_C3–H5_Å": 3.06, "bonded": "C to 3 Ru (×2); C to 1 Ru (×2); C to 2 Ru; H to 3 Ru"}}, "at_the_top": {"bonds_to_the_slab_Å": {"C1–Ru(s)": [1.96, 1.98, 2.18], "C2–Ru(s)": [2.1], "C3–Ru(s)": [2.11, 2.17], "H5–Ru(s)": [1.67], "C8–Ru(s)": [2.29], "C9–Ru(s)": [2.0, 2.02, 2.09]}, "own_bonds_Å": {"C1–C2": 1.44, "C2–C3": 1.49, "C2–C6": 1.46, "C6–C8": 1.44, "C8–C9": 1.44, "C8–C10": 1.51}, "bader_charge_e": -1.27, "bader_charges_e": {"C1": -0.45, "C2": -0.07, "C3": -0.29, "C6": -0.06, "C8": -0.05, "C9": -0.48, "C10": 0.03}, "work_function_eV": {"clean": 5.3, "with_it": 4.53}, "d_band_centre_of_the_bonded_atoms_when_clean_eV": -1.46, "largest_move_of_a_slab_atom_Å": 0.21, "wavenumbers_cm-1": "842i 113 166 183 199 252 281 318 352 398 454 484 501 538 568 610 631 693 792 834 909 934 997 1003 1060 1109 1173 1270 1292 1351 1376 1416 1428 1783 2888 2919 2980 3007 3023", "structure_Å": "C1 0.00 0.00 1.25; C2 -0.01 1.23 1.99; C3 -1.18 2.11 1.68; H4 -1.26 3.04 2.29; H5 -2.67 1.36 1.85; C6 1.27 1.79 2.39; H7 1.25 2.75 2.93; C8 2.56 1.16 2.28; C9 2.78 0.10 1.34; C10 3.65 1.62 3.23; H11 3.66 2.72 3.32; H12 3.49 1.19 4.23; H13 4.64 1.29 2.87; Ru(s) 1.44 -0.74 0.11; Ru(s) 0.09 1.76 -0.04; Ru(s) -1.36 -0.76 0.05; Ru(s) -2.62 1.65 0.20; Ru(s) 2.79 1.76 0.08; Ru(s) 4.17 -0.68 0.11"}}, "run_times": ["a search for a fragment's poses with the learned potential PET-MAD (77 atoms): 399 s on 16 vCPUs (AMD EPYC).", "a search for a step's saddles with the learned potential PET-MAD (77 atoms): 295 s on 16 vCPUs (AMD EPYC).", "rev-vdW-DF2 search for a saddle and its ends in our DFT code, with the learned potential PET-MAD choosing the steps, 2 runs (77 atoms): 287 to 337 s each on 16 vCPUs (AMD EPYC).", "rev-vdW-DF2 relaxation of a slab in our DFT code (64 atoms): 29 s on 16 vCPUs (AMD EPYC).", "rev-vdW-DF2 single point on a slab in our DFT code, with a search for lower electronic states, 3 runs (64 to 77 atoms): 18 to 319 s each on 16 vCPUs (AMD EPYC).", "r²SCAN+rVV10 single point on a slab in our DFT code, with a search for lower electronic states, 2 runs (64 to 77 atoms): 115 to 123 s each on 16 vCPUs (AMD EPYC).", "optB88-vdW single point on a slab in our DFT code, with a search for lower electronic states, 2 runs (64 to 77 atoms): 35 to 75 s each on 16 vCPUs (AMD EPYC).", "RPBE single point on a slab in our DFT code, with a search for lower electronic states, 2 runs (64 to 77 atoms): 31 to 51 s each on 16 vCPUs (AMD EPYC).", "searches for saddles and their ends with a learned potential, and not DFT (77 atoms): 16 s on one shared H100.", "rev-vdW-DF2 force constants of an adsorbate by finite differences in our DFT code, 3 runs (77 atoms): 409 to 579 s each on 16 vCPUs (AMD EPYC)."]}